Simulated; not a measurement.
{"formula": "Ba2Ga6O11", "space_group": "Pnnm", "property": "Bader charges", "method": {"name": "r²SCAN, with Bader's analysis of the density", "program": "our DFT code", "known_error": "In our tests on over 100 crystals, our DFT code's and VASP's mean charges of an element differed by 0.01 e in the median, and by about 0.3 e at most, in perchlorates, where our DFT code's match a calculation with all the electrons."}, "notes": ["Sites are numbered by element in the order of the structure's list, and are given only where an element's atoms differ by 0.05 e or more.", "A Bader charge is not an oxidation state: in a salt it's usually smaller, and in an alloy it also counts how the atoms share the space.", "Our own script averages the atoms' charges, and gives any maximum of the density on a bond between two like atoms of a non-metal or metalloid to those atoms.", "The remaining notes are on the crystal's structure and ground state.", "The gap in r²SCAN is typically 20 to 30% too narrow, by our tests."], "values": {"mean_charges_e": {"Ba": 1.64, "Ga": 1.94, "O": -1.36}, "charges_of_unlike_sites_e": {"Ga1": 2.01, "Ga2": 2.01, "Ga3": 1.99, "Ga4": 1.91, "Ga5": 1.92, "O1": -1.39, "O2": -1.34, "O3": -1.36, "O4": -1.37, "O5": -1.36, "O6": -1.34, "O7": -1.35}, "mean_basin_volumes_Å3": {"Ba": 24.6, "Ga": 8.2, "O": 14.5}}, "structure": {"cell": {"a": 5.096, "b": 22.998, "c": 8.805}, "sites": [["Ba", "4g", 0.0335, 0.155, 0], ["Ba", "4g", 0.3936, 0.6402, 0], ["Ga", "2a", 0, 0, 0], ["Ga", "2c", 0, 0.5, 0], ["Ga", "4e", 0, 0, 0.3328], ["Ga", "8h", 0.0103, 0.4272, 0.3207], ["Ga", "8h", 0.1137, 0.2868, 0.2058], ["O", "4g", 0.0605, 0.2989, 0], ["O", "4g", 0.3275, 0.0546, 0], ["O", "4g", 0.3279, 0.456, 0], ["O", "8h", 0.0063, 0.6529, 0.3208], ["O", "8h", 0.0278, 0.7835, 0.2632], ["O", "8h", 0.1442, 0.951, 0.1633], ["O", "8h", 0.1777, 0.548, 0.1576]], "relaxed_in": "r²SCAN", "starting_structure": "a calculated one from the Materials Project"}, "ground_state": {"method": "r²SCAN", "program": "our DFT code", "energy_above_hull_meV_per_atom": 0, "magnetic_order": "none"}, "run_times": {"this_property": ["Our DFT code, r²SCAN single point with Bader charges (76 atoms, 48 k-points): 99 s on 16 vCPUs (AMD EPYC)."]}}